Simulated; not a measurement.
{"formula": "K2PtTe2", "space_group": "Immm", "property": "effective masses", "method": {"name": "r²SCAN+rVV10 without spin–orbit coupling or phonons, as the bare bands' conductivity masses, averaged over each edge's carriers at 300 K", "program": "The DFT code and BoltzTraP2 26.3.1"}, "notes": ["A carrier's mass is the harmonic mean over directions.", "The distance to the next band is the least at one k-point, among the states within 0.1 eV of the edge.", "Spin–orbit coupling on its heavy atoms can change the masses markedly.", "Coordinates of k are in the reciprocal axes of the conventional cell.", "The remaining notes are on the crystal's structure and ground state.", "A crystal with this formula and space group has been made, but this one began from another, predicted structure, and needn't have the same arrangement of atoms.", "Without spin–orbit coupling, a narrow gap in r²SCAN+rVV10 of a compound of Sb, Te, Hg or Tl can be too wide as well as too narrow."], "caution": "Some of these results are doubtful; see the notes after them.", "structure": {"cell": {"a": 4.039, "b": 5.704, "c": 14.586}, "sites": [["K", "4i", 0, 0, 0.3615], ["Pt", "2b", 0, 0.5, 0.5], ["Te", "4i", 0, 0, 0.1179]], "relaxed_in": "r²SCAN+rVV10", "starting_structure": "a calculated one from the Alexandria database"}, "values": {"electron_mass_mₑ": 0.39, "electron_masses_by_direction_mₑ": {"along a": 0.2, "along c": 0.49, "along b": 1.5}, "electron_density_of_states_mass_mₑ": 0.8, "effective_density_of_conduction_states_at_300_K_per_cm3": 1.8e+19, "conduction_bottom_at": "near k = (0.26, 0.01, 1)", "distance_to_the_next_conduction_band_eV": 2.03, "hole_mass_mₑ": 0.87, "hole_masses_by_direction_mₑ": {"along c": 0.79, "along a": 0.91, "along b": 0.91}, "hole_density_of_states_mass_mₑ": 0.83, "effective_density_of_valence_states_at_300_K_per_cm3": 1.9e+19, "valence_top_at": "zone-boundary point k = (0, 0, 1)", "distance_to_the_next_valence_band_eV": 0.86}, "ground_state": {"method": "r²SCAN+rVV10", "program": "dft", "energy_above_hull_meV_per_atom": 24, "magnetic_order": "none"}, "notes_on_the_results": {"notes": ["The gap of these bands, 0.86 eV, is well under HSE06's with spin–orbit coupling, 1.45, so a light band's mass is probably too light.", "The remaining notes are on the crystal's structure and ground state.", "The crystal lies 24 meV per atom above another structure of this formula, one from the Materials Project in space group Immm too but with its atoms arranged differently."], "on_the_method": {"known_error": "These bands' gap is far from HSE06's, which our tests don't cover, and a light band's mass can then be off by a factor of two or more."}}, "run_times": {"this_property": ["r²SCAN+rVV10 single point with band energies, 2 runs (5 atoms, 160 k-points): 9 s (bands at 1 k-point) and 14 s (bands at 65 k-points) on 4 vCPUs (Intel Xeon).", "r²SCAN+rVV10 single point with band energies, 5 runs (5 atoms, 160 k-points): from 7 s (bands at 248 k-points) to 12 s (bands at 320 k-points) on 16 vCPUs (Intel Xeon), summing to 50 s.", "BoltzTraP2, band interpolation and Boltzmann transport (5 atoms, 3 bands, 821 irreducible k-points): 31 s on 4 vCPUs (AMD EPYC).", "Together these used 17 vCPU-minutes."]}}